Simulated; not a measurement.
{"formula": "SrAu5Sb2", "space_group": "Immm", "property": "orbital make-up of the electronic states", "method": {"name": "r²SCAN, with Löwdin's projections of the states", "program": "our DFT code", "known_error": "In our tests on 61 crystals, our DFT code and VASP agreed within 0.05 eV on a centre and 1 point on a share nine times in ten, but another choice of orbitals often changes a share by 10 to 60% of itself, and typically moves a centre by 0.1 eV, or by 0.3 for an early metal's d and 0.7 for a metal's p."}, "notes": ["Our DFT code projects the states on free atoms' orbitals, made orthogonal by Löwdin's method, and our own script averages over energy, so counts and shares are approximate.", "A shell's centre is the mean energy of the middle 80% of its filled states, over all its element's atoms, and its marks are the means around their 10% and 90% points. Its count includes its share of the bonds, so a formally empty shell has one too.", "Energies are from the Fermi level, and states are counted down to −12 eV, or −17 for Sb 5s and Sb 5p. A shell may have gaps between its marks, so its centre is a mean and needn't be a level. Weight in a distant band can pull a mark far out, and the centre too.", "Densities of states are of both spins, and are converged to about 5%, except beside narrow peaks and in dips. Those at the Fermi level are averaged over about 0.1 eV, so beside a steep edge they take in its tail.", "The rest of the states lies in shells that aren't named, such as most elements' outer s, or in no orbital, as between the atoms. Most metals' empty p shells aren't projected on, so their neighbours' counts and shares take in part of that weight.", "The empty d shell of Sr is projected on for the shares, and not for the counts.", "The d shell of Sr is wide enough to take in part of the neighbours' states, so its weight at the Fermi level can be too high.", "These states are calculated without spin–orbit coupling, which would split Au 5d and Sb 5p."], "values": {"filled_shells": {"Au 5d": {"electrons_per_atom": 9.7, "centre_eV": -4.6, "lower_mark_eV": -6.1, "upper_mark_eV": -3.0}, "Sb 5s": {"electrons_per_atom": 1.8, "centre_eV": -9.7, "lower_mark_eV": -11.2, "upper_mark_eV": -2.7}, "Sb 5p": {"electrons_per_atom": 3.8, "centre_eV": -3.63, "lower_mark_eV": -6.7, "upper_mark_eV": -0.6}}, "states_at_the_fermi_level_per_eV_per_atom": 0.33, "mean_states_per_eV_per_atom_in_ranges_from_the_fermi_level": {"−1.5 to 0 eV": 0.38, "−0.3 to 0 eV": 0.35, "0 to 0.3 eV": 0.29, "0 to 1.5 eV": 0.28}, "shares_at_the_fermi_level_percent": {"Sb 5p": 39, "Au 5d": 18, "Sr 4d": 10, "Sb 5s": 4, "the rest": 29}, "states_at_the_fermi_level_per_eV_per_atom_of_its_element": {"Sr 4d": 0.26, "Au 5d": 0.096, "Sb 5s": 0.055, "Sb 5p": 0.51}}, "structure": {"cell": {"a": 4.452, "b": 7.297, "c": 11.376}, "sites": [["Sr", "2a", 0, 0, 0], ["Au", "2d", 0.5, 0, 0.5], ["Au", "8l", 0, 0.1944, 0.3774], ["Sb", "4j", 0.5, 0, 0.2536]], "relaxed_in": "r²SCAN", "starting_structure": "a calculated one from the Alexandria database"}, "ground_state": {"method": "r²SCAN", "program": "our DFT code", "energy_above_hull_meV_per_atom": 65, "magnetic_order": "none"}, "notes_on_the_results": {"notes": ["Within 1.5 eV of the Fermi level the density of states, per eV and atom and averaged over about 0.1 eV, is highest (0.44) at −1.15 eV. Within 1.5 eV of the Fermi level it is lowest (0.22) at +1.15 eV."]}, "run_times": {"this_property": ["Our DFT code, r²SCAN single point with density of states, 2 runs (8 atoms, 9×9×9 k-mesh, 17×17×17 k-mesh for the density of states): 41 to 68 s each on 16 vCPUs (AMD EPYC).", "Of these, the runs added for the analysis of the shells (methods run: r²SCAN) used 11 vCPU-minutes.", "Of these, the runs added for the analysis of the Fermi level (methods run: r²SCAN) used 18 vCPU-minutes.", "A calculation may also rest on runs that weren't added for it."]}}